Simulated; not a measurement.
{"series": "Adatoms on Mo(110) with Si in a quarter of its top layer", "what_changes": "the adatom", "about": "These values are gathered from the members' own records, and the series may have further members that aren't given here. A pair of members is compared in the methods that have both. The methods disagree on it if two put it in opposite orders, each by more than any stated margin, and it's otherwise too close to tell if one is within that margin. Signs are counted likewise. A percentage is null where the mean size is within the margin. Agreement between methods doesn't show that they're right.", "quantities": [{"quantity": "barrier for hopping, in the easiest direction, in eV", "methods_and_checks": ["Plane-wave PAW in the DFT code. Sites and paths were searched on a learned potential that was corrected to each member's first method, and were converged in every semilocal one, while any hybrid's values are single points. A barrier for hopping is the highest saddle on the lowest route that was found from the adatom's lowest site to a copy of it, less that site's energy. On flat faces, mostly of metals, r²SCAN+rVV10's barriers have a median error of 26% against 87 measurements, which misses our mark of 20%. No strained, capped, alloyed or partly covered metal was among them."], "members": [{"member": "Co", "note": "Its own record lists a doubt.", "r²SCAN+rVV10": 0.684, "PBEsol": 0.787, "RPBE": 0.669}, {"member": "Cu", "r²SCAN+rVV10": 0.404, "PBEsol": 0.396, "RPBE": 0.316}, {"member": "Mo", "r²SCAN+rVV10": 0.91, "PBEsol": 0.88, "RPBE": 0.813}, {"member": "Ru", "r²SCAN+rVV10": 0.969, "PBEsol": 0.972, "RPBE": 0.874}, {"member": "W", "r²SCAN+rVV10": 1.103, "PBEsol": 1.047, "RPBE": 0.974}], "agreement": {"margin": 0.02, "all methods": {"on_each_member's_sign": {"agree": 5, "disagree": 0}, "on_each_pair's_order": {"agree": 10, "disagree": 0}}, "PBEsol against r²SCAN+rVV10": {"on_each_member's_sign": {"agree": 5, "disagree": 0}, "on_each_pair's_order": {"agree": 10, "disagree": 0}, "mean_difference": 0.0024, "mean_absolute_difference_as_percent_of_the_mean_size": 4.9, "mean_absolute_difference_in_changes_between_members_as_percent_of_their_mean_size": 20.9}, "RPBE against r²SCAN+rVV10": {"on_each_member's_sign": {"agree": 5, "disagree": 0}, "on_each_pair's_order": {"agree": 10, "disagree": 0}, "mean_difference": -0.0848, "mean_absolute_difference_as_percent_of_the_mean_size": 10.4, "mean_absolute_difference_in_changes_between_members_as_percent_of_their_mean_size": 14.1}}}, {"quantity": "barrier for exchange with a surface atom, in eV", "methods_and_checks": ["Plane-wave PAW in the DFT code. Sites and paths were searched on a learned potential that was corrected to each member's first method, and were converged in every semilocal one, while any hybrid's values are single points. In an exchange the adatom takes a surface atom's place, and that atom becomes the adatom. On flat faces, mostly of metals, r²SCAN+rVV10's barriers have a median error of 26% against 87 measurements, which misses our mark of 20%. No strained, capped, alloyed or partly covered metal was among them."], "members": [{"member": "Co", "note": "Its own record lists a doubt.", "r²SCAN+rVV10": 0.755, "PBEsol": 0.647, "RPBE": 0.642}, {"member": "Cu", "r²SCAN+rVV10": 0.799, "PBEsol": 0.827, "RPBE": 0.79}, {"member": "Mo", "r²SCAN+rVV10": 0.853, "PBEsol": 0.818, "RPBE": 0.758}, {"member": "Ru", "r²SCAN+rVV10": 0.841, "PBEsol": 0.808, "RPBE": 0.785}, {"member": "W", "r²SCAN+rVV10": 0.768, "PBEsol": 0.74, "RPBE": 0.676}], "agreement": {"margin": 0.02, "all methods": {"on_each_member's_sign": {"agree": 5, "disagree": 0}, "on_each_pair's_order": {"agree": 6, "disagree": 1, "too_close_to_tell": 3}}, "PBEsol against r²SCAN+rVV10": {"on_each_member's_sign": {"agree": 5, "disagree": 0}, "on_each_pair's_order": {"agree": 6, "disagree": 0, "too_close_to_tell": 4}, "mean_difference": -0.0352, "mean_absolute_difference_as_percent_of_the_mean_size": 5.8, "mean_absolute_difference_in_changes_between_members_as_percent_of_their_mean_size": 103.7}, "RPBE against r²SCAN+rVV10": {"on_each_member's_sign": {"agree": 5, "disagree": 0}, "on_each_pair's_order": {"agree": 6, "disagree": 1, "too_close_to_tell": 3}, "mean_difference": -0.073, "mean_absolute_difference_as_percent_of_the_mean_size": 9.1, "mean_absolute_difference_in_changes_between_members_as_percent_of_their_mean_size": 91.8}}}, {"quantity": "adsorption energy, in eV", "methods_and_checks": ["Plane-wave PAW in the DFT code. Sites and paths were searched on a learned potential that was corrected to each member's first method, and were converged in every semilocal one, while any hybrid's values are single points. An adsorption energy is from the clean slab and the free atom, and is negative where the atom binds. Against 26 measured adsorption energies of metal atoms, nearly all on metals, r²SCAN+rVV10's median error is 26% (0.53 eV; always guessing the measured median gives 15%), and it binds too strongly in 21. That misses our mark of 10%."], "members": [{"member": "Co", "note": "Its own record lists a doubt.", "r²SCAN+rVV10": -4.111, "PBEsol": -5.098, "RPBE": -3.796}, {"member": "Cu", "r²SCAN+rVV10": -3.621, "PBEsol": -3.628, "RPBE": -2.79}, {"member": "Mo", "r²SCAN+rVV10": -4.439, "PBEsol": -5.543, "RPBE": -4.319}, {"member": "Ru", "r²SCAN+rVV10": -5.91, "PBEsol": -6.936, "RPBE": -5.487}, {"member": "W", "r²SCAN+rVV10": -6.072, "PBEsol": -6.942, "RPBE": -5.676}], "agreement": {"margin": 0.02, "all methods": {"on_each_member's_sign": {"agree": 5, "disagree": 0}, "on_each_pair's_order": {"agree": 9, "disagree": 0, "too_close_to_tell": 1}}, "PBEsol against r²SCAN+rVV10": {"on_each_member's_sign": {"agree": 5, "disagree": 0}, "on_each_pair's_order": {"agree": 9, "disagree": 0, "too_close_to_tell": 1}, "mean_difference": -0.799, "mean_absolute_difference_as_percent_of_the_mean_size": 16.5, "mean_absolute_difference_in_changes_between_members_as_percent_of_their_mean_size": 35.1}, "RPBE against r²SCAN+rVV10": {"on_each_member's_sign": {"agree": 5, "disagree": 0}, "on_each_pair's_order": {"agree": 10, "disagree": 0}, "mean_difference": 0.417, "mean_absolute_difference_as_percent_of_the_mean_size": 8.6, "mean_absolute_difference_in_changes_between_members_as_percent_of_their_mean_size": 22.8}}}]}